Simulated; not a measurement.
{"material": "amorphous Tb₂O₃ on Si", "family": "amorphous insulators on silicon, germanium and other cubic channels", "design": {"channel": "Si", "host": "Tb", "guest": null, "share": 0.2, "nitrogen": 0}, "what": "one periodic stack of amorphous Tb₂O₃ and Si(001), with two interfaces", "formula": "Tb42O79Si88", "method": "A stack is periodic, with two abrupt interfaces on Si(001), and has no native oxide, interlayer, hydrogen or fixed charge. The insulator has just enough extra anions to take the electrons of the faces' cut bonds. The insulator was melted and quenched between the faces by the learned potential PET-MAD, with every mass set to 25 u, under restraints that keep the channel whole, its back bonds free of anions, the anions apart and the film unpolarised. Then r²SCAN relaxed it for up to about eight steps at one k-point, with the channel's inner planes held, and lined up the two sides by the potentials at their atoms. The insulator's edges are medians over 6 cells of the glass alone, which PET-MAD quenched and r²SCAN relaxed. They are from PBE0 with 1/ε∞ of exact exchange, in one snapshot of PET-MAD's zero-point and 300 K vibrations. The channel's edges are HSE06's at r²SCAN's lattice, with the valence edge raised as spin–orbit coupling raises r²SCAN's. The code is our DFT code, but for the channel's lattice and spin–orbit shift and the glass's ε∞, which are VASP's.", "check_against_measurements": {"summary": "This method failed its check, against internal photoemission from one group on 12 channels and photoemission from seven groups on silicon. Between channels, a change in the insulator's conduction edge over the channel's valence edge was 0.68 eV off (root mean square), where 0.5 was allowed and predicting no change gives 0.70. A change of insulator was 0.69 eV off for electrons, against 0.64, and 0.87 for holes, against 0.92. Without silica, both were about twice as far off as predicting no change. Against internal photoemission, the conduction edges of insulators other than silica lay 0.5 eV too low on silicon, on average, and 0.5 eV too high on germanium. Barriers for holes were 0.7 eV too high on average, and Al₂O₃'s and HfO₂'s on silicon 0.9 to 2.3 eV too high. Nine of the alloy channels weren't compared, SiGe among them. The channel's gap, which the barrier for electrons subtracts, is unchecked, as are the density, the permittivity and the bonds.", "properties": {}}, "known_limit": "Where our DFT code holds a lanthanide's 4f shell in the core, it uses pslibrary's PAW files with an added f projector. That projector was set by agreement with VASP, so a repeat in VASP isn't wholly independent.", "caveats": ["The potential feels no long-range field, and it sets where the ions near the interface end up, and so the interface's dipole. Melting eight pairs again in r²SCAN moved their mean barriers by up to 0.7 eV, and the standard errors leave that out.", "A stack has a gap if r²SCAN gives it over 0.3 eV at its one k-point. The others are averaged in, and the mean is unsound if they are the majority.", "The learned potential treated Tb as Y. DFT has Tb with its 4f shell in the core, so the edges leave out any 4f levels.", "By our own rule, a cell is partly crystallised if its cations' strongest Bragg peak is over half a perfect crystal's. Glassy ones have 0.15 to 0.4 of it, and some lie between.", "The hybrid's gaps of these glasses can miss those of real films by about 2 eV either way. Silica's is 9.9 eV against a measured 8.9 (Afanas'ev and Stesmans, 2000)."], "this_stack": {"electron_barrier_ev": 1.243, "hole_barrier_ev": 2.799, "r2scan_gap_at_one_k_point_ev": 1.187}, "mean_of_all_stacks": {"electron_barrier_ev": 1.455, "hole_barrier_ev": 2.587, "percent_with_a_gap": 100.0}, "partly_crystallised": false, "strongest_bragg_peak_of_the_cations": 0.35, "mean_atom_of_the_channel_faces": {"bonds_to_insulator_anions": 2.0, "bonds_to_insulator_cations": 0.0, "bonds_along_the_face": 0.0, "share_with_under_four_bonds": 0.0}, "largest_force_left_ev_angstrom": 0.091, "quench_ps": 13.8, "structure_from_learned_potential": {"lattice_angstrom": [[10.88, 0.0, 0.0], [0.0, 10.88, 0.0], [0.0, 0.0, 31.002]], "sites_fractional": [["Si", 0.9904, 0.9791, 0.437], ["Si", 0.2659, 0.2757, 0.4447], ["Si", 0.0272, 0.5382, 0.4437], ["Si", 0.2496, 0.7318, 0.4363], ["Si", 0.5301, 0.0221, 0.442], ["Si", 0.7393, 0.2322, 0.4403], ["Si", 0.4856, 0.4834, 0.4371], ["Si", 0.7791, 0.7756, 0.4383], ["Si", 0.1231, 0.38, 0.3996], ["Si", 0.3752, 0.1267, 0.4008], ["Si", 0.1334, 0.8734, 0.3945], ["Si", 0.3796, 0.6201, 0.3915], ["Si", 0.6308, 0.3732, 0.3961], ["Si", 0.8775, 0.1227, 0.3955], ["Si", 0.6294, 0.8788, 0.3959], ["Si", 0.882, 0.6292, 0.396], ["Si", 0.0017, 0.2524, 0.3531], ["Si", 0.2549, 0.0042, 0.3528], ["Si", 0.0042, 0.752, 0.3506], ["Si", 0.2471, 0.497, 0.3508], ["Si", 0.4992, 0.25, 0.3528], ["Si", 0.752, 0.0019, 0.3505], ["Si", 0.5041, 0.7527, 0.3513], ["Si", 0.7531, 0.5016, 0.3526], ["Si", 0.125, 0.125, 0.3071], ["Si", 0.375, 0.375, 0.3071], ["Si", 0.125, 0.625, 0.3071], ["Si", 0.375, 0.875, 0.3071], ["Si", 0.625, 0.125, 0.3071], ["Si", 0.875, 0.375, 0.3071], ["Si", 0.625, 0.625, 0.3071], ["Si", 0.875, 0.875, 0.3071], ["Si", 0.0, 0.0, 0.2632], ["Si", 0.25, 0.25, 0.2632], ["Si", 0.0, 0.5, 0.2632], ["Si", 0.25, 0.75, 0.2632], ["Si", 0.5, 0.0, 0.2632], ["Si", 0.75, 0.25, 0.2632], ["Si", 0.5, 0.5, 0.2632], ["Si", 0.75, 0.75, 0.2632], ["Si", 0.125, 0.375, 0.2193], ["Si", 0.375, 0.125, 0.2193], ["Si", 0.125, 0.875, 0.2193], ["Si", 0.375, 0.625, 0.2193], ["Si", 0.625, 0.375, 0.2193], ["Si", 0.875, 0.125, 0.2193], ["Si", 0.625, 0.875, 0.2193], ["Si", 0.875, 0.625, 0.2193], ["Si", 0.0, 0.25, 0.1755], ["Si", 0.25, 0.0, 0.1755], ["Si", 0.0, 0.75, 0.1755], ["Si", 0.25, 0.5, 0.1755], ["Si", 0.5, 0.25, 0.1755], ["Si", 0.75, 0.0, 0.1755], ["Si", 0.5, 0.75, 0.1755], ["Si", 0.75, 0.5, 0.1755], ["Si", 0.125, 0.125, 0.1316], ["Si", 0.375, 0.375, 0.1316], ["Si", 0.125, 0.625, 0.1316], ["Si", 0.375, 0.875, 0.1316], ["Si", 0.625, 0.125, 0.1316], ["Si", 0.875, 0.375, 0.1316], ["Si", 0.625, 0.625, 0.1316], ["Si", 0.875, 0.875, 0.1316], ["Si", 0.0022, 0.0009, 0.0864], ["Si", 0.2466, 0.25, 0.0884], ["Si", 0.9999, 0.5042, 0.0878], ["Si", 0.2425, 0.7514, 0.0868], ["Si", 0.5059, 0.9965, 0.0871], ["Si", 0.7486, 0.2487, 0.0867], ["Si", 0.4968, 0.5049, 0.0874], ["Si", 0.7475, 0.7524, 0.0852], ["Si", 0.1214, 0.3762, 0.0447], ["Si", 0.3763, 0.124, 0.0472], ["Si", 0.1245, 0.8784, 0.0396], ["Si", 0.3655, 0.6261, 0.0431], ["Si", 0.6248, 0.3815, 0.0442], ["Si", 0.8801, 0.127, 0.0421], ["Si", 0.6252, 0.8768, 0.0375], ["Si", 0.8811, 0.6311, 0.0421], ["Si", 0.9799, 0.2781, 0.9984], ["Si", 0.2725, 0.9933, 0.9994], ["Si", 0.9813, 0.7718, 0.9941], ["Si", 0.268, 0.4697, 0.0001], ["Si", 0.4814, 0.2644, 0.0041], ["Si", 0.7801, 0.9889, 0.9952], ["Si", 0.4628, 0.7709, 0.9987], ["Si", 0.7704, 0.4895, 0.001], ["O", 0.6288, 0.8589, 0.9051], ["Tb", 0.6858, 0.7674, 0.7995], ["O", 0.9068, 0.1754, 0.8168], ["O", 0.534, 0.7361, 0.7459], ["O", 0.3803, 0.3775, 0.4508], ["O", 0.3397, 0.841, 0.6923], ["Tb", 0.3407, 0.1152, 0.8118], ["O", 0.7574, 0.0541, 0.9486], ["O", 0.8542, 0.3585, 0.8873], ["O", 0.6673, 0.1696, 0.8784], ["O", 0.2155, 0.4798, 0.5438], ["O", 0.3791, 0.8928, 0.9835], ["Tb", 0.6816, 0.7203, 0.6929], ["Tb", 0.9586, 0.2509, 0.7474], ["Tb", 0.1937, 0.9695, 0.8905], ["O", 0.6905, 0.3972, 0.8117], ["O", 0.5627, 0.4505, 0.892], ["O", 0.7762, 0.6734, 0.8653], ["Tb", 0.0368, 0.003, 0.5448], ["Tb", 0.8983, 0.9358, 0.7061], ["O", 0.2121, 0.4871, 0.9521], ["Tb", 0.8932, 0.4846, 0.6399], ["O", 0.9357, 0.1961, 0.5561], ["Tb", 0.596, 0.6474, 0.9046], ["O", 0.0947, 0.9013, 0.6748], ["O", 0.3005, 0.4519, 0.6887], ["Tb", 0.2608, 0.0089, 0.6521], ["Tb", 0.9756, 0.9815, 0.8098], ["Tb", 0.0599, 0.3578, 0.5305], ["O", 0.4961, 0.9603, 0.4882], ["Tb", 0.3804, 0.3015, 0.7274], ["O", 0.5149, 0.5375, 0.4849], ["Tb", 0.1364, 0.3649, 0.8273], ["O", 0.6563, 0.108, 0.5953], ["O", 0.5274, 0.2421, 0.5334], ["O", 0.0556, 0.3803, 0.6039], ["O", 0.1302, 0.2025, 0.8718], ["O", 0.1332, 0.0803, 0.6032], ["O", 0.9164, 0.6243, 0.5889], ["Tb", 0.0406, 0.7509, 0.6292], ["O", 0.2549, 0.7799, 0.8808], ["O", 0.0848, 0.8014, 0.548], ["O", 0.4724, 0.4769, 0.7576], ["O", 0.7547, 0.2399, 0.7404], ["Tb", 0.5299, 0.751, 0.5065], ["O", 0.7355, 0.3592, 0.6104], ["O", 0.5062, 0.6313, 0.6602], ["O", 0.7297, 0.7239, 0.4848], ["O", 0.366, 0.3547, 0.9872], ["O", 0.1915, 0.9604, 0.8145], ["Tb", 0.725, 0.2186, 0.6674], ["Tb", 0.5589, 0.4529, 0.6367], ["O", 0.9921, 0.9757, 0.884], ["Tb", 0.2299, 0.4775, 0.6231], ["O", 0.9963, 0.8182, 0.7593], ["O", 0.3673, 0.9626, 0.598], ["Tb", 0.0032, 0.6196, 0.7476], ["Tb", 0.8261, 0.8524, 0.897], ["Tb", 0.4971, 0.0469, 0.555], ["O", 0.7183, 0.8954, 0.7387], ["O", 0.2286, 0.2649, 0.7764], ["Tb", 0.6706, 0.4398, 0.7428], ["Tb", 0.9366, 0.1788, 0.8929], ["O", 0.7924, 0.2894, 0.4839], ["Tb", 0.5034, 0.9356, 0.7231], ["O", 0.9172, 0.3058, 0.6787], ["Tb", 0.7361, 0.9268, 0.6104], ["O", 0.5858, 0.858, 0.5655], ["Tb", 0.4019, 0.3963, 0.5287], ["Tb", 0.4419, 0.7797, 0.6165], ["O", 0.588, 0.8754, 0.6586], ["Tb", 0.2359, 0.6764, 0.5381], ["Tb", 0.5586, 0.0424, 0.9144], ["O", 0.4939, 0.236, 0.7936], ["O", 0.0548, 0.5408, 0.8551], ["Tb", 0.2606, 0.2644, 0.9205], ["O", 0.2296, 0.6776, 0.6131], ["O", 0.4425, 0.9441, 0.7925], ["O", 0.8481, 0.0653, 0.6536], ["O", 0.8929, 0.8686, 0.4547], ["O", 0.534, 0.2098, 0.9588], ["O", 0.2351, 0.702, 0.7655], ["O", 0.7298, 0.5244, 0.6801], ["Tb", 0.684, 0.3364, 0.9233], ["O", 0.8447, 0.7976, 0.6578], ["O", 0.5084, 0.6582, 0.8374], ["Tb", 0.6942, 0.1945, 0.8096], ["O", 0.7146, 0.5337, 0.9557], ["O", 0.7934, 0.6188, 0.7661], ["O", 0.8596, 0.369, 0.9871], ["O", 0.6372, 0.1243, 0.4522], ["O", 0.0246, 0.7256, 0.9467], ["O", 0.8714, 0.9003, 0.5599], ["Tb", 0.8544, 0.5028, 0.8388], ["Tb", 0.9027, 0.7203, 0.5304], ["O", 0.9756, 0.5122, 0.4925], ["O", 0.2218, 0.2654, 0.495], ["O", 0.4284, 0.6642, 0.557], ["O", 0.0554, 0.0403, 0.4777], ["O", 0.5603, 0.3213, 0.6887], ["O", 0.0426, 0.2403, 0.9532], ["O", 0.3033, 0.3915, 0.8648], ["O", 0.4032, 0.4018, 0.5986], ["O", 0.3693, 0.0922, 0.8826], ["O", 0.7958, 0.9138, 0.8304], ["Tb", 0.356, 0.7772, 0.8189], ["O", 0.9879, 0.4332, 0.7784], ["Tb", 0.1805, 0.8911, 0.7412], ["Tb", 0.3773, 0.628, 0.718], ["Tb", 0.1524, 0.6238, 0.9059], ["O", 0.8709, 0.8714, 0.98], ["O", 0.1399, 0.6381, 0.456], ["O", 0.2279, 0.0616, 0.9557], ["Tb", 0.726, 0.2498, 0.5501], ["Tb", 0.4812, 0.4367, 0.8295], ["O", 0.3601, 0.096, 0.7077], ["Tb", 0.9905, 0.196, 0.6235], ["O", 0.0274, 0.5975, 0.6784], ["O", 0.0236, 0.0618, 0.7434], ["O", 0.4793, 0.6872, 0.9575], ["O", 0.3274, 0.7649, 0.4795]]}, "structure_after_r2scan": {"lattice_angstrom": [[10.88, 0.0, 0.0], [0.0, 10.88, 0.0], [0.0, 0.0, 31.002]], "sites_fractional": [["Si", 0.9887, 0.9789, 0.4356], ["Si", 0.2645, 0.2758, 0.4427], ["Si", 0.0249, 0.5376, 0.442], ["Si", 0.2474, 0.7306, 0.435], ["Si", 0.5322, 0.0237, 0.441], ["Si", 0.7406, 0.2323, 0.4401], ["Si", 0.4848, 0.4815, 0.4353], ["Si", 0.7764, 0.7776, 0.4368], ["Si", 0.1211, 0.3796, 0.3986], ["Si", 0.3758, 0.1268, 0.4006], ["Si", 0.1326, 0.8735, 0.3942], ["Si", 0.3794, 0.6207, 0.3909], ["Si", 0.6312, 0.3718, 0.3959], ["Si", 0.8769, 0.1233, 0.3951], ["Si", 0.6285, 0.881, 0.3948], ["Si", 0.8799, 0.6304, 0.3953], ["Si", 0.0008, 0.2518, 0.3523], ["Si", 0.2552, 0.004, 0.3524], ["Si", 0.004, 0.7519, 0.3501], ["Si", 0.2468, 0.497, 0.3504], ["Si", 0.4993, 0.2497, 0.3524], ["Si", 0.7525, 0.0028, 0.3499], ["Si", 0.5038, 0.7529, 0.3507], ["Si", 0.7526, 0.501, 0.3521], ["Si", 0.125, 0.125, 0.3071], ["Si", 0.375, 0.375, 0.3071], ["Si", 0.125, 0.625, 0.3071], ["Si", 0.375, 0.875, 0.3071], ["Si", 0.625, 0.125, 0.3071], ["Si", 0.875, 0.375, 0.3071], ["Si", 0.625, 0.625, 0.3071], ["Si", 0.875, 0.875, 0.3071], ["Si", 0.0, 0.0, 0.2632], ["Si", 0.25, 0.25, 0.2632], ["Si", 0.0, 0.5, 0.2632], ["Si", 0.25, 0.75, 0.2632], ["Si", 0.5, 0.0, 0.2632], ["Si", 0.75, 0.25, 0.2632], ["Si", 0.5, 0.5, 0.2632], ["Si", 0.75, 0.75, 0.2632], ["Si", 0.125, 0.375, 0.2193], ["Si", 0.375, 0.125, 0.2193], ["Si", 0.125, 0.875, 0.2193], ["Si", 0.375, 0.625, 0.2193], ["Si", 0.625, 0.375, 0.2193], ["Si", 0.875, 0.125, 0.2193], ["Si", 0.625, 0.875, 0.2193], ["Si", 0.875, 0.625, 0.2193], ["Si", 0.0, 0.25, 0.1755], ["Si", 0.25, 0.0, 0.1755], ["Si", 0.0, 0.75, 0.1755], ["Si", 0.25, 0.5, 0.1755], ["Si", 0.5, 0.25, 0.1755], ["Si", 0.75, 0.0, 0.1755], ["Si", 0.5, 0.75, 0.1755], ["Si", 0.75, 0.5, 0.1755], ["Si", 0.125, 0.125, 0.1316], ["Si", 0.375, 0.375, 0.1316], ["Si", 0.125, 0.625, 0.1316], ["Si", 0.375, 0.875, 0.1316], ["Si", 0.625, 0.125, 0.1316], ["Si", 0.875, 0.375, 0.1316], ["Si", 0.625, 0.625, 0.1316], ["Si", 0.875, 0.875, 0.1316], ["Si", 0.0019, 0.0011, 0.0867], ["Si", 0.2466, 0.2498, 0.0892], ["Si", 0.9995, 0.5039, 0.0882], ["Si", 0.2436, 0.7501, 0.0872], ["Si", 0.5063, 0.9951, 0.0874], ["Si", 0.7493, 0.2485, 0.0868], ["Si", 0.4976, 0.5038, 0.0874], ["Si", 0.7475, 0.7524, 0.0853], ["Si", 0.1215, 0.3755, 0.0457], ["Si", 0.3755, 0.1227, 0.0487], ["Si", 0.1253, 0.8783, 0.0407], ["Si", 0.3659, 0.6249, 0.0433], ["Si", 0.6265, 0.3808, 0.0441], ["Si", 0.8794, 0.1264, 0.042], ["Si", 0.6247, 0.8759, 0.0372], ["Si", 0.8807, 0.6304, 0.0425], ["Si", 0.9801, 0.2784, 0.9997], ["Si", 0.273, 0.9926, 0.0007], ["Si", 0.9827, 0.7714, 0.9959], ["Si", 0.2687, 0.4665, 0.0013], ["Si", 0.4818, 0.2614, 0.0061], ["Si", 0.7803, 0.9865, 0.9954], ["Si", 0.462, 0.7701, 0.999], ["Si", 0.7712, 0.4897, 0.0008], ["O", 0.6187, 0.8552, 0.9044], ["Tb", 0.6765, 0.7649, 0.7995], ["O", 0.9078, 0.1767, 0.818], ["O", 0.5202, 0.7311, 0.7464], ["O", 0.377, 0.379, 0.4493], ["O", 0.3298, 0.8314, 0.691], ["Tb", 0.3301, 0.111, 0.8128], ["O", 0.7592, 0.0472, 0.9475], ["O", 0.8483, 0.3519, 0.8881], ["O", 0.6588, 0.167, 0.8799], ["O", 0.2025, 0.4725, 0.5432], ["O", 0.3797, 0.8935, 0.9839], ["Tb", 0.6727, 0.7075, 0.694], ["Tb", 0.9627, 0.249, 0.7479], ["Tb", 0.188, 0.9612, 0.892], ["O", 0.684, 0.3904, 0.8133], ["O", 0.5558, 0.4443, 0.8935], ["O", 0.7706, 0.6738, 0.8637], ["Tb", 0.0231, 0.9914, 0.5427], ["Tb", 0.8878, 0.9289, 0.706], ["O", 0.213, 0.4767, 0.9526], ["Tb", 0.8836, 0.4752, 0.6386], ["O", 0.9243, 0.1816, 0.5548], ["Tb", 0.5904, 0.6429, 0.9046], ["O", 0.0832, 0.8898, 0.6755], ["O", 0.3016, 0.4416, 0.6855], ["Tb", 0.2505, 0.9967, 0.6517], ["Tb", 0.969, 0.979, 0.8102], ["Tb", 0.0488, 0.3468, 0.5268], ["O", 0.4952, 0.9566, 0.4861], ["Tb", 0.3695, 0.2925, 0.7281], ["O", 0.5166, 0.5344, 0.483], ["Tb", 0.1231, 0.3544, 0.8302], ["O", 0.6488, 0.0931, 0.5894], ["O", 0.5166, 0.2407, 0.5328], ["O", 0.0428, 0.369, 0.6009], ["O", 0.1242, 0.1906, 0.8742], ["O", 0.1195, 0.0606, 0.6018], ["O", 0.9035, 0.6132, 0.5874], ["Tb", 0.0286, 0.7456, 0.6265], ["O", 0.2516, 0.7726, 0.8803], ["O", 0.0734, 0.7896, 0.5473], ["O", 0.4624, 0.4704, 0.7574], ["O", 0.7548, 0.2368, 0.7418], ["Tb", 0.5234, 0.7442, 0.5043], ["O", 0.7237, 0.3466, 0.6109], ["O", 0.4998, 0.6211, 0.6603], ["O", 0.7242, 0.7229, 0.4825], ["O", 0.368, 0.3529, 0.9896], ["O", 0.1819, 0.9548, 0.8158], ["Tb", 0.7245, 0.2154, 0.6703], ["Tb", 0.5407, 0.4367, 0.6384], ["O", 0.9859, 0.9688, 0.8841], ["Tb", 0.2152, 0.4706, 0.6213], ["O", 0.9852, 0.8139, 0.7604], ["O", 0.3597, 0.9533, 0.5975], ["Tb", 0.9945, 0.6159, 0.7455], ["Tb", 0.8161, 0.8526, 0.897], ["Tb", 0.4852, 0.0405, 0.5526], ["O", 0.7057, 0.8911, 0.7385], ["O", 0.2096, 0.2591, 0.7759], ["Tb", 0.661, 0.4304, 0.744], ["Tb", 0.9293, 0.1704, 0.8962], ["O", 0.797, 0.2898, 0.4836], ["Tb", 0.4938, 0.9285, 0.722], ["O", 0.9161, 0.2967, 0.6787], ["Tb", 0.7239, 0.9152, 0.6094], ["O", 0.5718, 0.8462, 0.5645], ["Tb", 0.3953, 0.3995, 0.5277], ["Tb", 0.4326, 0.7672, 0.6147], ["O", 0.5778, 0.8629, 0.6582], ["Tb", 0.2267, 0.668, 0.5358], ["Tb", 0.5479, 0.0385, 0.9155], ["O", 0.4871, 0.2294, 0.7929], ["O", 0.0488, 0.5321, 0.8584], ["Tb", 0.2531, 0.2582, 0.9235], ["O", 0.2224, 0.6722, 0.6112], ["O", 0.4256, 0.9377, 0.791], ["O", 0.8352, 0.0558, 0.6523], ["O", 0.8896, 0.8708, 0.454], ["O", 0.5301, 0.2035, 0.9606], ["O", 0.2219, 0.6947, 0.7645], ["O", 0.7204, 0.5083, 0.6802], ["Tb", 0.6782, 0.3321, 0.9257], ["O", 0.8359, 0.7854, 0.6585], ["O", 0.5023, 0.6493, 0.8372], ["Tb", 0.692, 0.1863, 0.811], ["O", 0.7151, 0.5343, 0.9552], ["O", 0.7792, 0.6178, 0.7628], ["O", 0.8618, 0.3704, 0.987], ["O", 0.6391, 0.1247, 0.4543], ["O", 0.0306, 0.7257, 0.949], ["O", 0.8613, 0.8841, 0.5598], ["Tb", 0.8497, 0.4981, 0.84], ["Tb", 0.8942, 0.7059, 0.5279], ["O", 0.9726, 0.5116, 0.4909], ["O", 0.2186, 0.2645, 0.4929], ["O", 0.4217, 0.6446, 0.5546], ["O", 0.0528, 0.0412, 0.4765], ["O", 0.5504, 0.3052, 0.6907], ["O", 0.042, 0.2393, 0.9541], ["O", 0.297, 0.3773, 0.8642], ["O", 0.3875, 0.3903, 0.5981], ["O", 0.3629, 0.0842, 0.8829], ["O", 0.7824, 0.921, 0.8307], ["Tb", 0.3476, 0.7676, 0.8178], ["O", 0.9775, 0.4354, 0.7799], ["Tb", 0.173, 0.888, 0.7417], ["Tb", 0.3658, 0.6208, 0.717], ["Tb", 0.1513, 0.6178, 0.9078], ["O", 0.8708, 0.8682, 0.9812], ["O", 0.1391, 0.6354, 0.4549], ["O", 0.2262, 0.0596, 0.9569], ["Tb", 0.7158, 0.2429, 0.5488], ["Tb", 0.4746, 0.4288, 0.8303], ["O", 0.343, 0.0862, 0.7086], ["Tb", 0.981, 0.1835, 0.6215], ["O", 0.0234, 0.5874, 0.6756], ["O", 0.0169, 0.0555, 0.7431], ["O", 0.4723, 0.6865, 0.9572], ["O", 0.3222, 0.7646, 0.4789]]}, "definitions": "The barrier for holes is the channel's valence edge less the insulator's, and that for electrons is the insulator's conduction edge less the channel's. By our own rule, the glass's valence edge passes over one filled level for every 20 anions, which in oxides usually puts it 0.2 to 0.7 eV under the highest, and with nitrogen can put it further. Its conduction edge passes over up to as many empty levels that are spread over fewer than ten atoms.", "run_times": ["r²SCAN and HSE06 on the channel's crystal in our DFT code (8 atoms): 26 s on 16 vCPUs (Intel Xeon).", "melt, quench and vibrations of the glass with PET-MAD, 6 runs (95 atoms): 2,027 to 2,539 s each on 4 vCPUs (AMD EPYC).", "r²SCAN relaxation of the glass in our DFT code, 6 runs (95 atoms): 109 to 561 s each on 16 vCPUs (AMD EPYC, Intel Xeon).", "levels of the glass in our DFT code, once with HSE06 and twice with dielectric-dependent PBE0, 6 runs (95 atoms): 208 to 405 s each on 16 vCPUs (AMD EPYC).", "melt and quench of the insulator on the channel with PET-MAD, 10 runs (209 atoms): 478 to 1,571 s each on 16 vCPUs (AMD EPYC, Intel Xeon).", "r²SCAN relaxation of the stack in our DFT code, 10 runs (209 atoms): 155 to 253 s each on 16 vCPUs (AMD EPYC, Intel Xeon)."]}